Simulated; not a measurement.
{"material": "amorphous Ge₁₆Se₅₀Te₃₄", "nominal_atomic_percent": {"Ge": 16.0, "Se": 50.0, "Te": 34.0}, "how_its_cells_were_made": "A learned potential (a NEP) cooled 6 melts of about 100 atoms (starting temperature 1200 K) at 0.7 K/ps, under 0.3 GPa, and another, PET-MAD, annealed them. VASP, in r²SCAN+rVV10 without spin, then relaxed each glass's atoms and volume at 0 K. The melts were cooled under a load, which was chosen to bring six trial glasses near their measured densities. So fast a quench leaves more disorder than a real glass has, and the composition may really crystallise or unmix.", "cell": "Number 4 of 6. One cell's values scatter about the glass's.", "atoms_in_the_cell": {"Ge": 16, "Se": 50, "Te": 34}, "structure": {"method": "A learned potential's quench, last relaxed in r²SCAN+rVV10 by our DFT code.", "cubic_cell_side_angstrom": 14.907, "positions_angstrom": {"Ge": [[2.66, 6.28, 13.87], [10.59, 14.37, 2.4], [14.74, 0.61, 9.81], [0.41, 8.65, 14.83], [12.21, 2.98, 10.85], [13.35, 1.76, 1.94], [8.22, 14.83, 5.09], [14.21, 1.02, 13.43], [3.3, 12.39, 4.2], [11.24, 7.4, 8.52], [7.89, 4.29, 4.34], [8.07, 6.11, 7.39], [8.47, 11.78, 3.15], [11.06, 4.54, 2.24], [1.34, 9.4, 3.23], [13.65, 6.06, 10.02]], "Se": [[3.03, 14.62, 5.09], [0.93, 11.58, 9.35], [4.69, 6.41, 0.2], [1.32, 0.09, 8.07], [12.93, 3.58, 3.41], [13.17, 13.82, 10.27], [2.3, 9.54, 1.07], [11.27, 1.14, 0.88], [4.7, 1.49, 9.25], [7.32, 7.83, 5.95], [8.0, 0.88, 7.24], [10.09, 3.63, 9.98], [13.41, 2.33, 8.9], [9.06, 3.23, 2.59], [6.75, 0.93, 3.48], [4.59, 10.71, 5.37], [13.1, 10.73, 12.43], [1.05, 1.14, 11.8], [1.07, 11.58, 4.17], [9.63, 14.81, 10.26], [12.49, 5.41, 8.02], [10.56, 0.14, 4.67], [7.44, 12.57, 5.16], [2.27, 4.22, 4.98], [8.44, 13.63, 1.64], [11.4, 8.68, 6.53], [4.52, 12.75, 2.16], [2.22, 4.39, 12.54], [3.13, 11.91, 13.49], [2.92, 8.03, 4.45], [6.77, 12.65, 11.84], [4.69, 7.33, 9.49], [0.31, 4.95, 6.09], [11.14, 4.24, 14.8], [14.13, 13.77, 14.27], [13.35, 4.76, 11.97], [3.14, 8.25, 12.71], [6.05, 2.77, 4.74], [13.31, 9.34, 1.0], [2.04, 0.62, 3.17], [6.45, 4.54, 8.13], [14.81, 2.58, 0.23], [1.08, 6.11, 9.72], [9.03, 7.15, 9.3], [12.55, 8.14, 10.36], [10.71, 11.07, 3.66], [7.05, 9.93, 2.54], [0.52, 6.27, 0.03], [11.99, 1.44, 12.62], [10.86, 6.77, 3.0]], "Te": [[1.18, 7.03, 7.34], [11.0, 6.64, 13.91], [4.52, 4.08, 11.56], [4.24, 5.71, 7.53], [4.98, 4.37, 1.72], [10.6, 12.56, 7.72], [14.75, 12.5, 11.81], [14.02, 10.52, 7.94], [6.85, 2.91, 0.18], [9.32, 7.49, 1.03], [4.55, 11.25, 7.86], [7.45, 10.95, 9.93], [8.66, 3.47, 12.05], [10.1, 10.9, 10.86], [7.42, 8.76, 13.53], [6.41, 6.4, 3.94], [2.3, 5.91, 3.09], [14.47, 14.56, 3.06], [10.21, 13.32, 12.21], [5.05, 1.96, 13.23], [9.95, 9.82, 13.57], [7.54, 0.92, 11.5], [2.6, 2.32, 8.02], [0.65, 9.19, 12.32], [3.07, 9.33, 9.2], [12.99, 12.53, 6.39], [9.7, 4.51, 6.16], [12.09, 12.34, 1.89], [4.3, 13.21, 11.6], [2.66, 13.52, 0.54], [13.91, 8.26, 3.23], [9.39, 10.26, 6.64], [6.06, 10.54, 0.27], [5.84, 14.56, 7.89]]}}, "density": {"method": "The volume that VASP's r²SCAN+rVV10 gave after the learned potential's quench.", "known_error": "It was about 4% under the measured density in 32 chalcogenide glasses and films.", "g_per_cm3": 4.74}, "thermal_conductivity": {"method": "Calculated by the harmonic theory of Allen and Feldman, in r²SCAN+rVV10 without spin, by our plane-wave PAW DFT code. That relaxed the cell's atoms again at its volume, to 0.003 eV/Å, and found its force constants by perturbation theory, at 300 eV and Γ. They were interpolated to 4×4×4 wavevectors, with the long-ranged forces of the Born charges. A mode's diffusivity sums its couplings to the others by the heat flux, and we gave that sum's delta function a Gaussian's standard deviation of 0.33 meV, which is four spacings of the lower half of the modes. The modes have Bose–Einstein statistics, and the structure is frozen at every temperature. Anharmonicity, the long free paths of sound waves, any electrons' heat and a film's interfaces are left out.", "known_error": "It usually reads low, and it failed its check on changes. For about 35 chalcogenide glasses and films at room temperature, it gave a median of about 0.75 of the measured value, and 0.6 to 1.15 for eight in ten. Most bulk selenides read about 0.7, as did Ge₂Sb₂Te₅, the best-measured film, while one laboratory's films and two Te-rich glasses mostly read high. It followed the changes among bulk Ge–Ga–Se glasses, but among like tellurides it did worse than assuming none. Other temperatures are unchecked, and many such glasses soften or crystallise below 600 K.", "at_300_k_w_per_m_k": 0.118, "along_x_y_and_z_at_300_k_w_per_m_k": [0.119, 0.131, 0.106], "by_temperature_w_per_m_k": {"100 K": 0.111, "150 K": 0.115, "200 K": 0.117, "250 K": 0.118, "300 K": 0.118, "400 K": 0.119, "500 K": 0.119, "600 K": 0.119}}, "dielectric_response": {"method": "Perturbation theory in r²SCAN+rVV10 by our DFT code, on one shifted k-point, with the ions' part from the harmonic modes at Γ. One soft mode can dominate that part in a cell.", "known_error": "These weren't checked against measurements, and defect levels in a quenched cell's gap can inflate them. In 99 chalcogenide cells the electronic constant was a median 6% above that of a method in VASP, and the static one 9%.", "electronic_dielectric_constant": 9.1, "static_dielectric_constant": 13.9, "mean_born_charges_e": {"Ge": 2.47, "Se": -1.18, "Te": 0.58}}, "run_times": ["r²SCAN+rVV10 relaxation, perturbation theory with a field and Allen–Feldman sums in our DFT code (100 atoms): 2,991 s on 16 vCPUs (AMD EPYC)."]}